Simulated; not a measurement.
{"formula": "CaBi2PtO6", "space_group": "R3", "property": "Bader charges", "method": {"name": "r²SCAN, with Bader's analysis of the density", "program": "our DFT code", "known_error": "In our tests on over 100 crystals, our DFT code's and VASP's mean charges of an element differed by 0.01 e in the median, and by about 0.3 e at most, in perchlorates, where our DFT code's match a calculation with all the electrons."}, "notes": ["A Bader charge is not an oxidation state: in a salt it's usually smaller, and in an alloy it also counts how the atoms share the space.", "Our own script averages the atoms' charges, and gives any maximum of the density on a bond between two like atoms of a non-metal or metalloid to those atoms.", "The values leave out spin–orbit coupling.", "The remaining notes are on the crystal's structure and ground state.", "In our tests on compounds of Rh, Ir, Pd, Pt or Au with oxygen or a halogen, the gap in r²SCAN was typically 30 to 50% narrower than HSE06's, which may itself be too wide.", "With spin–orbit coupling a gap in r²SCAN is usually too narrow, so it needn't be nearer the real one than the gap without."], "structure": {"cell": {"a": 5.812, "c": 14.551}, "sites": [["Ca", "3a", 0, 0, 0], ["Bi", "3a", 0, 0, 0.2181], ["Bi", "3a", 0, 0, 0.7251], ["Pt", "3a", 0, 0, 0.5145], ["O", "9b", 0.0073, 0.412, 0.7774], ["O", "9b", 0.0473, 0.7636, 0.6014]], "relaxed_in": "r²SCAN", "starting_structure": "a calculated one from the Alexandria database"}, "values": {"mean_charges_e": {"Ca": 1.57, "Bi": 1.89, "Pt": 1.6, "O": -1.16}, "mean_basin_volumes_Å3": {"Ca": 11.1, "Bi": 19.4, "Pt": 12.8, "O": 13.2}}, "ground_state": {"method": "r²SCAN", "program": "our DFT code", "energy_above_hull_meV_per_atom": 60, "magnetic_order": "none"}, "run_times": {"this_property": ["Our DFT code, r²SCAN single point with Bader charges (10 atoms, 320 k-points): 17 s on 4 vCPUs (AMD EPYC)."]}}